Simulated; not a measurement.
{"property": "core-level binding energies and their shifts (XPS)", "surface": "bare Mo(110)", "species": "SiF4 (silicon tetrafluoride), after a reaction on the surface. It is split into F3Si (bonded to the surface's Mo) and F (bonded to the surface's Mo). Within the adsorbate 1 Si–F bond opened.", "structure_from": "r²SCAN+rVV10 in our DFT code relaxed it, after a search with a learned potential. That search was for the whole adsorbate and met this product on the way, so other products may lie lower, and the barrier to it wasn't calculated. In that functional it lies at -1.42 eV from the clean slab and the free adsorbate.", "series": ["Core levels of the products of the adsorption of the compounds SiX4 on bare Mo(110), changing the ligands", "Core levels of the products of the adsorption of the compounds MF4 on bare Mo(110), changing the central atom M", "Core levels of the products of the adsorption of SiF4 on the close-packed faces of bare metals, changing the metal", "Core levels of the products of the adsorption of SiF4 on the metals, nitrides and oxides that meet in selective deposition, changing the surface"], "slab": "The slab was cut from the bulk crystal, with 4 atomic layers. The lowest 2 are held at the bulk's places. Here its cell has 64 Mo, Si and 4 F in all, on 1.12 nm², which makes 0.89 of the added species per nm².", "definition": "A binding energy is the energy that takes one electron out of that atom's core shell, with the other electrons relaxed and the nuclei held, as in the main line of an X-ray photoelectron spectrum (XPS). It counts from the Fermi level. For a shift from a gas, the clean face's work function is added. A shift is this line less the other, so that a positive one is a higher binding energy. Its initial-state part is the change in the depth of the shell's Kohn–Sham level without a hole, and its final-state part is the rest, which is negative where the hole is better screened. Satellites, multiplets and vibrations are left out.", "method": "Plane-wave PAW DFT in VASP 6.6.1, in r²SCAN, RPBE and PBEsol, all on that one structure, with a cutoff of 450 eV, real-space projectors, Gaussian smearing of 0.15 eV, a Γ-centred 3×3 mesh, and the Coulomb kernel cut off across the vacuum. The PAW files are Mo_sv, Si_GW and F. Each energy is the difference of two self-consistent total energies, with and without the hole (ΔSCF). The hole is spherical and has no spin, and the rest of the core is frozen. The runs have no spin. The electron goes to the Fermi level. Our own classical correction, for a charge and its mirror image with the calculated dipole, takes out the repulsion of the hole's periodic images. Charges are Bader's, from critic2, and count the hole's own. They're only a rough guide to a shift, since a hole makes its atom's basin swell, and the border between two atoms of one element moves easily. So a species' gain of Bader electrons overstates what the hole draws from the slab, most of all where its atom is bonded to the surface. A bond here is a distance within about 0.4 Å of the sum of two covalent radii.", "scale": "The calculation gives only differences, so each functional is made to match one measured line of each element, which no shift depends on: Si 2p3/2 at 107.1 eV in SiH4 gas (our estimate from the 107.3 eV that Ozaki et al., 2016 give for Si 2p, which we take for the doublet's centre); F 1s at 694.31 eV in HF gas (as given by Beach, 1985); Mo 3d5/2 at 227.9 eV from the Fermi level in molybdenum (as given by the X-Ray Data Booklet).", "known_errors": "Our lab check was on faces of metals, clean and with atoms or small molecules. r²SCAN missed 19 measured shifts of the substrate's own top atoms by 0.07 eV on average, or 20% of their mean size (RPBE by 0.06 eV and PBEsol by 0.06 eV), and by 0.1 at most, and had the right sign in 15 of the 15 of 0.2 eV or more. It missed 34 binding energies by 0.20 eV on average, or 0.05% (RPBE by 0.26 eV and PBEsol by 0.27 eV), and by 0.7 at most. In a change of those from one species or surface to another it missed by 0.29 eV, or 23% of the changes' mean size. That met our own marks. It had no case like this one, with such a species on this sort of substrate, so these values' errors may be larger. On the molecules by which we chose the PAW files, r²SCAN's shifts differed on average from those of all-electron PySCF, whose whole core relaxes, by 0.18 eV for Si (7%; 6 molecules; 0.11 eV in the final-state part alone), 0.03 eV for F (3%; 8 molecules; 0.01 eV in the final-state part alone) and 0.17 eV for Mo (3%; 4 molecules; 0.04 eV in the final-state part alone). In tests on Al, Cu or Ru, a line moved by 0.02 eV on average and 0.07 at most with the holes twice as far apart, at the same coverage (6 holes, in PBEsol); by 0.01 eV on average and 0.02 at most with a finer k-mesh (6 holes, in PBEsol); by 0.04 eV on average and 0.14 at most with a cutoff of 600 eV and exact projectors (6 holes, in r²SCAN). At the top of a tall species the holes' distance moved one by 0.11 eV. No thicker slab of a metal was tested. No shift of a surface species from a free molecule was checked against measurements, and such a one also has the error of the face's vacuum level. The lines are for this coverage, and include the field of the species in the other cells. In three PBEsol tests outside metals, a quarter of the coverage moved a line by 0.14 to 0.37 eV, or 14 to 27% of the species' change to the vacuum level. A line also depends on its structure: bonds 0.02 Å shorter moved one molecule's Hf 4f by 0.22 eV.", "substrate": {"about": "Its own lines are of a hole in a supercell of 64 atoms of the bulk crystal, at the slab's calculated lattice. The scales' crystals have lattices of their own, so even a pure metal's line can differ a little from the one that sets its scale.", "binding_energy_eV": {"Mo 3d5/2": {"r²SCAN": 227.9, "RPBE": 227.9, "PBEsol": 227.9}}, "clean_face's_work_function_eV": {"r²SCAN": 4.63, "RPBE": 4.45, "PBEsol": 4.74}, "work_function_with_the_species_in_r²SCAN_eV": 5.01}, "lines": [{"line": "Si 2p3/2", "atom": "Si1", "which_is": "Si in F3Si, bonded to 3 F, and to Mo of the surface", "atoms_like_it_with_itself": 1, "bond_lengths_ang": {"F": [1.59, 1.66, 1.66], "surface Mo": [2.48]}, "height_over_the_clean_face's_outermost_heavy_atom_ang": 2.2, "binding_energy_eV": {"r²SCAN": 101.82, "RPBE": 101.74, "PBEsol": 101.72}, "shifts": [{"from": "free SiF4's Si bonded to 4 F", "eV": {"r²SCAN": -5.42, "RPBE": -5.36, "PBEsol": -5.13}, "initial-state_part_in_r²SCAN_eV": -1.36, "final-state_part_in_r²SCAN_eV": -4.06}], "in_r²SCAN": {"bader_charge_without_and_with_the_hole_e": [1.98, 1.85], "species'_gain_of_bader_electrons_with_the_hole": 0.91, "correction_for_the_hole's_images_already_included_eV": -0.01}}, {"line": "F 1s", "atom": "F2", "which_is": "F, bonded to 3 Mo of the surface", "atoms_like_it_with_itself": 1, "bond_lengths_ang": {"surface Mo": [2.13, 2.28, 2.28]}, "height_over_the_clean_face's_outermost_heavy_atom_ang": 1.5, "binding_energy_eV": {"r²SCAN": 684.65, "RPBE": 684.6, "PBEsol": 684.73}, "shifts": [{"from": "free SiF4's F bonded to Si", "eV": {"r²SCAN": -5.29, "RPBE": -5.3, "PBEsol": -5.05}, "initial-state_part_in_r²SCAN_eV": -0.44, "final-state_part_in_r²SCAN_eV": -4.85}], "in_r²SCAN": {"bader_charge_without_and_with_the_hole_e": [-0.75, -0.09], "species'_gain_of_bader_electrons_with_the_hole": 0.36, "correction_for_the_hole's_images_already_included_eV": 0.0}}, {"line": "F 1s", "atom": "F3", "which_is": "F in F3Si, bonded to Si, and to Mo of the surface", "atoms_like_it_with_itself": 2, "bond_lengths_ang": {"Si": [1.66], "surface Mo": [2.41]}, "height_over_the_clean_face's_outermost_heavy_atom_ang": 2.4, "binding_energy_eV": {"r²SCAN": 685.82, "RPBE": 685.69, "PBEsol": 685.75}, "shifts": [{"from": "free SiF4's F bonded to Si", "eV": {"r²SCAN": -4.12, "RPBE": -4.21, "PBEsol": -4.04}, "initial-state_part_in_r²SCAN_eV": -0.45, "final-state_part_in_r²SCAN_eV": -3.67}], "in_r²SCAN": {"bader_charge_without_and_with_the_hole_e": [-0.86, -0.1], "species'_gain_of_bader_electrons_with_the_hole": 0.53, "correction_for_the_hole's_images_already_included_eV": -0.03}}, {"line": "F 1s", "atom": "F4", "which_is": "F in F3Si, bonded to Si", "atoms_like_it_with_itself": 1, "bond_lengths_ang": {"Si": [1.59]}, "height_over_the_clean_face's_outermost_heavy_atom_ang": 3.6, "binding_energy_eV": {"r²SCAN": 685.93, "RPBE": 685.85, "PBEsol": 685.87}, "shifts": [{"from": "free SiF4's F bonded to Si", "eV": {"r²SCAN": -4.01, "RPBE": -4.05, "PBEsol": -3.92}, "initial-state_part_in_r²SCAN_eV": -1.13, "final-state_part_in_r²SCAN_eV": -2.88}], "in_r²SCAN": {"bader_charge_without_and_with_the_hole_e": [-0.84, -0.06], "species'_gain_of_bader_electrons_with_the_hole": 0.63, "correction_for_the_hole's_images_already_included_eV": -0.11}}, {"line": "Mo 3d5/2", "atom": "Mo5", "which_is": "surface Mo bonded to 10 Mo, and to Si of the species", "atoms_like_it_with_itself": 1, "bond_lengths_ang": {"Mo": "2.68 to 3.13", "species Si": [2.48]}, "height_over_the_clean_face's_outermost_heavy_atom_ang": 0.0, "binding_energy_eV": {"r²SCAN": 227.48, "RPBE": 227.49, "PBEsol": 227.49}, "shifts": [{"from": "the substrate's own line", "eV": {"r²SCAN": -0.41, "RPBE": -0.4, "PBEsol": -0.41}, "initial-state_part_in_r²SCAN_eV": -0.36, "final-state_part_in_r²SCAN_eV": -0.05}], "in_r²SCAN": {"bader_charge_without_and_with_the_hole_e": [0.02, -0.47], "correction_for_the_hole's_images_already_included_eV": 0.0}}, {"line": "Mo 3d5/2", "atom": "Mo6", "which_is": "surface Mo bonded to 10 Mo, and to F of the species", "atoms_like_it_with_itself": 5, "bond_lengths_ang": {"Mo": "2.69 to 3.18", "species F": [2.41]}, "height_over_the_clean_face's_outermost_heavy_atom_ang": 0.1, "binding_energy_eV": {"r²SCAN": 227.85, "RPBE": 227.82, "PBEsol": 227.83}, "shifts": [{"from": "the substrate's own line", "eV": {"r²SCAN": -0.05, "RPBE": -0.08, "PBEsol": -0.07}, "initial-state_part_in_r²SCAN_eV": 0.09, "final-state_part_in_r²SCAN_eV": -0.14}], "in_r²SCAN": {"bader_charge_without_and_with_the_hole_e": [0.14, -0.29], "range_of_the_like_atoms'_initial-state_shifts_from_this_one_eV": [-0.02, 0.04], "correction_for_the_hole's_images_already_included_eV": 0.0}}], "agreement_of_the_functionals": {"shifts_whose_sign_they_agree_on": 5, "shifts_whose_sign_they_disagree_on": 0, "other_shifts_within_0.1_eV_of_zero_in_one_or_more": 1, "their_mean_span": "0.15 eV, or 5% of the shifts' mean size"}, "clean_face's_top_atoms'_binding_energies_in_r²SCAN_eV": ["Mo bonded to 10 Mo, 0.0 Å deep: 227.71", "Mo bonded to 14 Mo, 2.1 Å deep: 228.03"], "structure": {"about": "In Å, with z along the outward normal. The atoms with lines are numbered, and the rest of the species and the slab's nearest atoms follow.", "cell_ang": [[10.891, 0.0, 0.0], [-3.63, 10.268, 0.0], [0.0, 0.0, 21.0]], "atoms": ["Si1 0.00 0.00 0.00", "F2 3.40 -2.40 -0.74", "F3 -0.14 1.64 0.22", "F4 0.64 -0.45 1.38", "Mo5 0.91 -0.64 -2.22", "Mo6 0.05 1.92 -2.17", "F -1.59 -0.41 0.22", "Mo 4.66 -3.30 -2.20", "Mo 1.82 -3.22 -2.18", "Mo 3.64 -0.65 -2.18", "Mo -1.79 -0.68 -2.17", "Mo 1.88 0.63 -4.38", "Mo 0.04 -1.98 -4.38", "Mo 0.95 3.18 -4.36", "Mo -0.85 0.60 -4.35", "Mo -0.87 4.46 -2.25", "Mo 2.79 1.85 -2.25", "Mo -2.71 1.92 -2.25", "Mo -1.76 3.17 -4.36", "Mo 2.77 -1.96 -4.34", "Mo -0.81 -3.25 -2.25", "Mo 1.85 4.48 -2.23"]}, "run_times": ["the ground state of a slab in VASP, in PBEsol and then RPBE and then r²SCAN (69 atoms): 2,817 s on 16 vCPUs (AMD EPYC).", "a core hole of a slab in VASP, in PBEsol and then RPBE and then r²SCAN, 6 runs (69 atoms): 2,083 to 3,914 s each on 16 vCPUs (AMD EPYC, Intel Xeon)."]}